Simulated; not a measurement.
{"formula": "K2Cd(CN)4", "space_group": "Fd-3m", "property": "the elastic constants, and the bulk, shear and Young's moduli", "method": {"name": "small strains, starting from the crystal as relaxed in r²SCAN+rVV10", "program": "our DFT code", "run_in": "r²SCAN+rVV10", "as_run": ["Our DFT code strained the relaxed crystal, in r²SCAN+rVV10."], "in_general": "The cell is strained slightly along each independent direction, its atoms are relaxed, and the elastic constants are read from the stresses, in the ground state's own method and magnetic order. The moduli are Hill's means for a dense polycrystal at 0 K. They say how a perfect crystal gives at first, and nothing of when it yields or breaks. Our DFT code, VASP or ABINIT gives the forces and stresses, and our own scripts fit the constants to them. Outside our DFT code they also relax the atoms, and they correct VASP's stress for its cutoff."}, "notes": ["Our DFT code strained the relaxed crystal, in r²SCAN+rVV10."], "structure": {"origin_choice": 2, "cell": {"a": 12.763}, "sites": [["K", "16c", 0, 0, 0], ["Cd", "8b", 0.375, 0.375, 0.375], ["C", "32e", 0.2753, 0.2753, 0.2753], ["N", "32e", 0.2227, 0.2227, 0.2227]], "relaxed_in": "r²SCAN+rVV10", "starting_structure": "a calculated one from the Materials Project"}, "values": {"bulk_modulus_in_GPa": 18, "shear_modulus_in_GPa": 2, "Young's_modulus_in_GPa": 7}, "notes_on_the_results": {"notes": ["Elastic constants in GPa (atoms relaxed under strains of about 1%): C₁₁ = 22.8, C₁₂ = 16.2, C₄₄ = 1.8.", "A polycrystal, by Hill's mean: bulk modulus 18.4 GPa, shear modulus 2.3 GPa, Young's modulus 6.7 GPa, Poisson's ratio 0.44."]}, "run_times": {"this_calculation": ["Our DFT code, r²SCAN+rVV10 relaxation in a fixed cell for the elastic constants, 3 runs (22 atoms, 4×4×4 k-mesh): from 7 s (2 steps) to 35 s (5 steps) on 16 vCPUs, summing to 71 s."]}}